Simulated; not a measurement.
{"material": "P4₂/n Zr₃Si(100) on P6₃mc MoN(10-10)", "family": "joints between two conductors", "design": {"substrate": "MoN", "film": "Zr3Si", "fit": 1}, "method": "One abrupt interface between two stoichiometric slabs in vacuum, at 0 K, with the film strained to the substrate. Indices are on the axes of each space group's standard setting. Each crystal was relaxed beforehand in r²SCAN+rVV10 in VASP. The learned potential PET-MAD ranked its faces and endings, and with D3 chose the arrangement, and but for magnetic metals and some other magnets set the film's thinning and inner displacements and each slab's far face, which DFT holds as they are. r²SCAN+rVV10 in our DFT code (PAW, 480 eV, dipole correction) relaxed up to 6 Å on each side of the interface, and the same atoms of each slab alone, for up to three pairs of endings. The values are those of the pair with the highest work of separation less the cost of its two cuts, which is the potential's less what the bare slabs gain in DFT.", "check_against_measurements": {"summary": "The works were compared with published values for 30 pairs. The 6 pairs of solid elements, whose values rest on estimated surface energies, were 0.27 J/m² off (root mean square), but the 24 of a metal on a carbide, nitride or boride, mostly measured as liquid drops and then raised by 28% (the median by which the solid metals' calculated surface energies exceed their liquids' measured surface tensions), were 1.3 J/m² too high on average, and their differences hardly beat predicting none (1.15 against 1.26 J/m²). The work functions of 41 faces, nearly all of elements, were 0.31 eV off, and 0.11 eV too low on average. Works between other compounds, and the distance, are unchecked. About a fifth of the library was added after this comparison: most of its magnets, ordered alloys and semimetals, every crystal of over 24 atoms, and those with Pr, Nd or a noble gas.", "properties": {"work of separation": {"bar": "missed, with an error in a change of 1.18 J/m², against a bar of 0.45 and 1.44 for predicting no change", "least_change_taken_as_resolved": "1.45 J/m²"}, "contact potential": {"bar": "missed, with an error in a change of 0.41 eV, against a bar of 0.30 and 0.82 for predicting no change", "least_change_taken_as_resolved": "0.45 eV"}}}, "warnings": ["Only those faces of Zr₃Si that have small cells were tried, so it may have one of lower energy.", "Nothing tests how far the two crystals would react in time, or whether this interface could be grown. Other faces, endings or oxygen contents can give very different values."], "substrate": {"formula": "MoN", "space_group": "P6_3mc", "lattice_lengths_A": [5.733, 5.733, 5.637], "face": "(10-10)", "cells_in_the_ending": 1, "outer_planes_before_relaxing": "N₂, Mo₄ at 0.8 Å, N₂ at 1.7 Å, N₂ at 2.5 Å", "on_the_relaxed_bare_face": "each element's outermost atom lies at a depth of 0.0 Å for N and 0.8 Å for Mo", "bare_work_function_eV": 4.41}, "film": {"formula": "Zr3Si", "space_group": "P4_2/n", "lattice_lengths_A": [11.0, 11.0, 5.432], "face": "(100)", "cells_in_the_ending": 1, "outer_planes_before_relaxing": "Zr₂, Zr at 0.6 Å, ZrSi at 1.2 Å, Zr at 1.5 Å", "on_the_relaxed_bare_face": "each element's outermost atom lies at a depth of 0.0 Å for Zr and 1.1 Å for Si", "note": "The lattice lengths are the unstrained crystal's, and the bare levels the strained film's.", "bare_work_function_eV": 3.5}, "fit": "1 cell of Zr₃Si(100) on 2 of MoN(10-10), with [001] along [0001], in 64.6 Å² and 144 atoms; the film is strained by +4.2% and +3.8% in the plane and −3.2% along its normal", "values": {"work_of_separation_J_per_m2": 3.96, "shortest_distance_across_A": 2.12, "contact_potential_eV": -0.91}, "standard_errors": {}, "definitions": {"work_of_separation_J_per_m2": "The energy to part the interface into two relaxed slabs, with the film still strained.", "shortest_distance_across_A": "The shortest distance between an atom of the substrate and one of the film.", "contact_potential_eV": "The film's work function less the substrate's, on the bare faces that join."}, "search": ["the learned potential PET-MAD, with D3's dispersion, relaxed 96 placings of 6 pairs of endings, and has a work of separation of 4.00 J/m² for this one", "MoN ends, before relaxing and in one cell of its face, in N₂, Mo₄ at 0.8 Å, N₂ at 1.7 Å, N₂ at 2.5 Å", "Zr₃Si ends, before relaxing and in one cell of its face, in Zr₂, Zr at 0.6 Å, ZrSi at 1.2 Å, Zr at 1.5 Å"], "other_endings": ["in the same DFT with MoN ending in another arrangement of the same planes, which ranks 0.01 J/m² behind: contact potential −0.90 eV and work of separation 3.95 J/m², with a bare work function of 4.41 eV for MoN and Zr–N nearest across (its joined cell's furthest atom, of N, moved 0.90 Å)", "in the same DFT with Zr₃Si ending in ZrSi, Zr₂ at 0.7 Å, Zr at 1.2 Å, ZrSi at 1.8 Å, which ranks 0.29 J/m² behind: contact potential −0.85 eV and work of separation 3.66 J/m², with a bare work function of 3.56 eV for Zr₃Si and Zr–N nearest across (its joined cell's furthest atom, of Zr, moved 0.88 Å)", "another pair of endings ties with the first, in this ranking or in the potential's alone, so its values could have come first"], "bonding": "shortest distance across 2.12 Å (Zr–N, the film's atom first); contacts within 1.17 times their covalent radii and 0.7 Å of both atoms' shortest: Zr–N 17.0 per nm² at 2.12–2.57 Å, Si–Mo 1.5 per nm² at 2.48 Å, Zr–Mo 13.9 per nm² at 2.62–3.05 Å", "structure": {"cell_A": [[5.637, 0.0, 0.0], [0.0, 11.467, 0.0], [0.0, 0.0, 43.2]], "symbols": "N N Mo Mo Mo Mo N N N N Mo Mo Mo Mo N N N N Mo Mo Mo Mo N N N N Mo Mo Mo Mo N N N N Mo Mo Mo Mo N N N N Mo Mo Mo Mo N N N N Mo Mo Mo Mo N N N N Mo Mo Mo Mo N N N N Mo Mo Mo Mo N N N N Mo Mo Mo Mo N N N N Mo Mo Mo Mo N N N N Mo Mo Mo Mo N N Si Zr Zr Si Zr Zr Zr Zr Si Zr Zr Si Zr Zr Zr Zr Si Zr Zr Si Zr Zr Zr Zr Si Zr Zr Si Zr Zr Zr Zr Si Zr Zr Si Zr Zr Zr Zr Si Zr Zr Si Zr Zr Zr Zr", "substrate_atoms": 96, "positions_from_the_learned_potential_A": [[4.21, 1.42, 6.73], [4.21, 4.3, 6.73], [2.94, 11.46, 7.43], [2.89, 2.86, 7.52], [5.54, 2.87, 7.47], [5.58, 11.46, 7.52], [1.4, 1.43, 7.95], [1.41, 4.3, 7.94], [4.28, 2.86, 9.05], [4.15, 11.46, 9.03], [0.03, 4.37, 9.77], [0.03, 1.35, 9.77], [2.78, 1.51, 9.83], [2.79, 4.21, 9.83], [1.3, 2.86, 10.64], [1.45, 11.46, 10.64], [4.26, 4.3, 11.46], [4.26, 1.43, 11.46], [2.83, 2.87, 12.18], [2.79, 0.0, 12.31], [5.61, 0.0, 12.31], [0.01, 2.87, 12.45], [1.46, 4.3, 13.14], [1.46, 1.43, 13.14], [4.27, 5.73, 13.97], [4.1, 2.87, 13.97], [0.01, 1.55, 14.73], [0.01, 4.18, 14.73], [2.83, 4.42, 14.86], [2.83, 1.32, 14.86], [1.28, 5.74, 15.59], [1.41, 2.85, 15.62], [4.24, 1.44, 16.46], [4.33, 4.31, 16.42], [2.81, 11.41, 17.2], [2.83, 2.96, 17.19], [0.02, 2.8, 17.31], [0.0, 0.16, 17.43], [1.56, 1.46, 18.15], [1.41, 4.3, 17.97], [4.01, 2.95, 19.0], [4.12, 0.07, 18.94], [5.62, 4.33, 19.45], [5.38, 1.54, 19.79], [2.67, 1.46, 20.04], [2.93, 4.23, 20.4], [1.27, 2.97, 20.73], [0.69, 0.45, 21.19], [4.21, 7.16, 6.73], [4.21, 10.03, 6.73], [2.94, 5.73, 7.43], [2.89, 8.59, 7.52], [5.54, 8.6, 7.47], [5.58, 5.73, 7.52], [1.4, 7.16, 7.95], [1.41, 10.03, 7.94], [4.28, 8.59, 9.05], [4.15, 5.73, 9.03], [0.03, 10.11, 9.77], [0.03, 7.08, 9.77], [2.78, 7.25, 9.83], [2.79, 9.94, 9.83], [1.3, 8.6, 10.64], [1.45, 5.73, 10.64], [4.26, 10.03, 11.46], [4.26, 7.17, 11.46], [2.83, 8.6, 12.18], [2.79, 5.73, 12.31], [5.61, 5.73, 12.31], [0.01, 8.6, 12.45], [1.46, 10.03, 13.14], [1.46, 7.17, 13.14], [4.27, 11.47, 13.97], [4.1, 8.6, 13.97], [0.01, 7.28, 14.73], [0.01, 9.92, 14.73], [2.83, 10.15, 14.86], [2.83, 7.05, 14.86], [1.28, 0.01, 15.64], [1.5, 8.61, 15.64], [4.21, 7.2, 16.45], [4.35, 10.06, 16.47], [2.82, 5.66, 17.17], [2.88, 8.69, 17.32], [0.04, 8.52, 17.28], [5.64, 5.81, 17.29], [1.52, 7.18, 18.06], [1.39, 10.05, 18.11], [4.43, 8.65, 19.04], [4.12, 5.7, 18.96], [0.08, 10.34, 19.74], [0.07, 6.97, 19.62], [2.87, 7.25, 19.7], [2.9, 9.99, 19.61], [1.28, 8.61, 20.61], [1.46, 5.7, 20.53], [0.59, 7.18, 36.34], [3.16, 7.95, 36.47], [3.15, 11.18, 35.99], [0.14, 0.55, 35.97], [1.64, 4.86, 35.48], [4.51, 2.86, 35.13], [0.45, 9.47, 34.98], [4.55, 6.38, 34.39], [3.34, 9.2, 34.16], [1.76, 1.82, 34.17], [4.63, 0.26, 33.35], [3.04, 4.34, 33.27], [1.76, 7.09, 33.24], [0.28, 4.19, 32.61], [1.91, 10.64, 32.24], [4.8, 8.41, 31.94], [0.63, 1.58, 31.53], [3.4, 2.34, 31.41], [3.4, 5.52, 30.79], [0.63, 6.29, 30.66], [4.83, 10.92, 30.23], [1.97, 8.68, 29.93], [0.26, 3.62, 29.61], [1.87, 0.68, 29.15], [3.03, 3.46, 28.9], [4.69, 7.64, 28.82], [1.74, 5.95, 28.05], [3.4, 10.13, 27.97], [4.56, 1.45, 27.73], [0.53, 9.98, 27.26], [4.46, 4.92, 26.94], [1.61, 2.68, 26.65], [0.15, 7.3, 26.3], [3.01, 8.06, 26.2], [3.03, 11.35, 25.39], [0.22, 0.57, 25.14], [1.54, 5.23, 24.94], [4.46, 2.86, 24.65], [0.45, 9.31, 24.46], [4.54, 6.48, 23.97], [3.35, 9.12, 23.79], [1.73, 1.93, 22.79], [4.55, 0.24, 22.48], [3.11, 4.44, 22.88], [1.81, 7.1, 22.32], [0.2, 4.43, 22.1], [1.77, 10.29, 22.01], [4.74, 8.57, 21.6]], "relaxed_positions_A": [[4.21, 1.42, 6.73], [4.21, 4.3, 6.73], [2.94, 11.46, 7.43], [2.89, 2.86, 7.52], [5.54, 2.87, 7.47], [5.58, 11.46, 7.52], [1.4, 1.43, 7.95], [1.41, 4.3, 7.94], [4.28, 2.86, 9.05], [4.15, 11.46, 9.03], [0.03, 4.37, 9.77], [0.03, 1.35, 9.77], [2.78, 1.51, 9.83], [2.79, 4.21, 9.83], [1.3, 2.86, 10.64], [1.45, 11.46, 10.64], [4.26, 4.3, 11.46], [4.26, 1.43, 11.46], [2.83, 2.87, 12.18], [2.79, 0.0, 12.31], [5.61, 0.0, 12.31], [0.01, 2.87, 12.45], [1.46, 4.3, 13.14], [1.46, 1.43, 13.14], [4.27, 5.73, 13.97], [4.1, 2.87, 13.97], [0.01, 1.55, 14.73], [0.01, 4.18, 14.73], [2.83, 4.42, 14.86], [2.83, 1.32, 14.86], [1.29, 5.74, 15.6], [1.42, 2.85, 15.62], [4.25, 1.44, 16.44], [4.29, 4.3, 16.44], [2.81, 11.43, 17.18], [2.81, 2.9, 17.19], [0.0, 2.81, 17.27], [0.0, 0.14, 17.39], [1.51, 1.44, 18.16], [1.45, 4.3, 17.99], [3.99, 2.88, 19.03], [4.16, 0.07, 18.95], [5.6, 4.28, 19.46], [5.49, 1.55, 19.71], [2.65, 1.33, 20.03], [2.97, 4.27, 20.39], [1.35, 2.94, 20.67], [0.75, 0.43, 21.15], [4.21, 7.16, 6.73], [4.21, 10.03, 6.73], [2.94, 5.73, 7.43], [2.89, 8.59, 7.52], [5.54, 8.6, 7.47], [5.58, 5.73, 7.52], [1.4, 7.16, 7.95], [1.41, 10.03, 7.94], [4.28, 8.59, 9.05], [4.15, 5.73, 9.03], [0.03, 10.11, 9.77], [0.03, 7.08, 9.77], [2.78, 7.25, 9.83], [2.79, 9.94, 9.83], [1.3, 8.6, 10.64], [1.45, 5.73, 10.64], [4.26, 10.03, 11.46], [4.26, 7.17, 11.46], [2.83, 8.6, 12.18], [2.79, 5.73, 12.31], [5.61, 5.73, 12.31], [0.01, 8.6, 12.45], [1.46, 10.03, 13.14], [1.46, 7.17, 13.14], [4.27, 11.47, 13.97], [4.1, 8.6, 13.97], [0.01, 7.28, 14.73], [0.01, 9.92, 14.73], [2.83, 10.15, 14.86], [2.83, 7.05, 14.86], [1.28, 0.02, 15.63], [1.47, 8.6, 15.64], [4.25, 7.18, 16.44], [4.32, 10.04, 16.47], [2.81, 5.69, 17.16], [2.82, 8.64, 17.28], [0.0, 8.52, 17.32], [5.65, 5.79, 17.31], [1.49, 7.17, 18.08], [1.42, 10.03, 18.08], [4.4, 8.61, 19.04], [4.11, 5.69, 18.95], [0.13, 10.3, 19.7], [0.06, 6.91, 19.64], [2.87, 7.23, 19.72], [2.95, 10.02, 19.6], [1.24, 8.56, 20.61], [1.46, 5.68, 20.52], [0.65, 7.16, 36.32], [3.23, 7.93, 36.44], [3.21, 11.16, 35.96], [0.2, 0.52, 35.94], [1.7, 4.84, 35.46], [4.57, 2.84, 35.1], [0.52, 9.45, 34.96], [4.61, 6.36, 34.36], [3.4, 9.18, 34.13], [1.83, 1.8, 34.14], [4.69, 0.24, 33.33], [3.11, 4.32, 33.24], [1.83, 7.07, 33.21], [0.35, 4.17, 32.58], [1.98, 10.62, 32.21], [4.86, 8.39, 31.91], [0.69, 1.56, 31.51], [3.46, 2.32, 31.38], [3.46, 5.5, 30.76], [0.69, 6.27, 30.63], [4.89, 10.9, 30.2], [2.04, 8.66, 29.9], [0.33, 3.6, 29.58], [1.94, 0.66, 29.12], [3.09, 3.44, 28.88], [4.75, 7.62, 28.79], [1.8, 5.93, 28.02], [3.47, 10.11, 27.94], [4.62, 1.43, 27.7], [0.59, 9.96, 27.23], [4.52, 4.9, 26.91], [1.67, 2.66, 26.62], [0.18, 7.27, 26.28], [3.04, 8.01, 26.21], [3.07, 11.35, 25.37], [0.25, 0.54, 25.11], [1.58, 5.25, 24.95], [4.44, 2.8, 24.65], [0.44, 9.28, 24.45], [4.56, 6.44, 23.91], [3.34, 9.07, 23.8], [1.78, 1.87, 22.77], [4.57, 0.22, 22.44], [3.12, 4.38, 22.86], [1.8, 7.05, 22.33], [0.23, 4.33, 22.07], [1.78, 10.24, 21.97], [4.74, 8.57, 21.59]], "largest_force_eV_per_A": 0.065}, "run_times": ["structure search with the learned potential PET-MAD and D3 (144 atoms): 647 s on 16 vCPUs (AMD EPYC).", "r²SCAN+rVV10 relaxation of a slab in our DFT code, 7 runs (48 to 144 atoms): 92 to 1,281 s each on 16 vCPUs (Intel Xeon).", "r²SCAN+rVV10 single point of a slab in our DFT code, 3 runs (144 atoms): 216 to 267 s each on 60 vCPUs (Intel Xeon).", "r²SCAN+rVV10 single point of a slab in our DFT code, 4 runs (48 to 96 atoms): 111 to 150 s each on 16 vCPUs (Intel Xeon)."]}